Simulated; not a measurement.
{"series": "Responses to fields and strains: AlN with 4 Mg on cation sites and 4 X on cation sites, in a cell of 48 formula units, as a film at -2% strain", "what_changes": "the element X", "about": "These values are gathered from the members' own records, and the series may have further members that aren't given here. A pair of members is compared in the methods that have both. The methods disagree on it if two put it in opposite orders, each by more than any stated margin, and it's otherwise too close to tell if one is within that margin. Signs are counted likewise. A percentage is null where the mean size is within the margin. Agreement between methods doesn't show that they're right.", "quantities": [{"quantity": "the wurtzite phase's static permittivity along c", "methods_and_checks": ["DFT, for one domain at 0 K, from structures that the learned potential PET-MAD proposed. Each functional has its own relaxations. Against measurements, the static permittivity of stress-free cells in r²SCAN+rVV10 had errors of −35 to +15% (9 values) in AlN and its alloys."], "members": [{"member": "Ti", "r²SCAN+rVV10": 10.3, "r²SCAN": 10.33, "PBEsol": 11.05, "LDA": 10.8}, {"member": "Zr", "r²SCAN+rVV10": 10.54, "r²SCAN": 10.58, "PBEsol": 11.29, "LDA": 11.02}, {"member": "Hf", "r²SCAN+rVV10": 10.19, "r²SCAN": 10.23, "PBEsol": 10.92, "LDA": 10.65}, {"member": "Si", "r²SCAN+rVV10": 8.98, "r²SCAN": 9.02, "PBEsol": 9.61, "LDA": 9.36}], "agreement": {"margin": 0.05, "all methods": {"on_each_member's_sign": {"agree": 4, "disagree": 0}, "on_each_pair's_order": {"agree": 6, "disagree": 0}}, "r²SCAN against r²SCAN+rVV10": {"on_each_member's_sign": {"agree": 4, "disagree": 0}, "on_each_pair's_order": {"agree": 6, "disagree": 0}, "mean_difference": 0.0375, "mean_absolute_difference_as_percent_of_the_mean_size": 0.4, "mean_absolute_difference_in_changes_between_members_as_percent_of_their_mean_size": 0.6}, "PBEsol against r²SCAN+rVV10": {"on_each_member's_sign": {"agree": 4, "disagree": 0}, "on_each_pair's_order": {"agree": 6, "disagree": 0}, "mean_difference": 0.715, "mean_absolute_difference_as_percent_of_the_mean_size": 7.1, "mean_absolute_difference_in_changes_between_members_as_percent_of_their_mean_size": 7.9}, "LDA against r²SCAN+rVV10": {"on_each_member's_sign": {"agree": 4, "disagree": 0}, "on_each_pair's_order": {"agree": 6, "disagree": 0}, "mean_difference": 0.455, "mean_absolute_difference_as_percent_of_the_mean_size": 4.5, "mean_absolute_difference_in_changes_between_members_as_percent_of_their_mean_size": 7.9}}}, {"quantity": "the wurtzite phase's e33, in C/m²", "methods_and_checks": ["DFT, for one domain at 0 K, from structures that the learned potential PET-MAD proposed. Each functional has its own relaxations. Against measurements, the constants e of stress-free cells in r²SCAN+rVV10 had errors of −13 to +24% (14 values) in AlN and its alloys."], "members": [{"member": "Ti", "r²SCAN+rVV10": 1.38, "r²SCAN": 1.33, "PBEsol": 1.45, "LDA": 1.54}, {"member": "Zr", "r²SCAN+rVV10": 1.48, "r²SCAN": 1.43, "PBEsol": 1.56, "LDA": 1.63}, {"member": "Hf", "r²SCAN+rVV10": 1.48, "r²SCAN": 1.43, "PBEsol": 1.54, "LDA": 1.62}, {"member": "Si", "r²SCAN+rVV10": 1.14, "r²SCAN": 1.09, "PBEsol": 1.2, "LDA": 1.27}], "agreement": {"margin": 0.015, "all methods": {"on_each_member's_sign": {"agree": 4, "disagree": 0}, "on_each_pair's_order": {"agree": 5, "disagree": 0, "too_close_to_tell": 1}}, "r²SCAN against r²SCAN+rVV10": {"on_each_member's_sign": {"agree": 4, "disagree": 0}, "on_each_pair's_order": {"agree": 5, "disagree": 0, "too_close_to_tell": 1}, "mean_difference": -0.05, "mean_absolute_difference_as_percent_of_the_mean_size": 3.6, "mean_absolute_difference_in_changes_between_members_as_percent_of_their_mean_size": 0.0}, "PBEsol against r²SCAN+rVV10": {"on_each_member's_sign": {"agree": 4, "disagree": 0}, "on_each_pair's_order": {"agree": 5, "disagree": 0, "too_close_to_tell": 1}, "mean_difference": 0.0675, "mean_absolute_difference_as_percent_of_the_mean_size": 4.9, "mean_absolute_difference_in_changes_between_members_as_percent_of_their_mean_size": 6.3}, "LDA against r²SCAN+rVV10": {"on_each_member's_sign": {"agree": 4, "disagree": 0}, "on_each_pair's_order": {"agree": 5, "disagree": 0, "too_close_to_tell": 1}, "mean_difference": 0.145, "mean_absolute_difference_as_percent_of_the_mean_size": 10.6, "mean_absolute_difference_in_changes_between_members_as_percent_of_their_mean_size": 8.9}}}, {"quantity": "the wurtzite phase's d33 with its plane clamped, in pm/V", "methods_and_checks": ["DFT, for one domain at 0 K, from structures that the learned potential PET-MAD proposed. Each functional has its own relaxations. Against measurements, the constants d of stress-free cells in r²SCAN+rVV10 had errors of −22 to +28% (9 values) in AlN and its alloys."], "members": [{"member": "Ti", "r²SCAN+rVV10": 3.74, "r²SCAN": 3.61, "PBEsol": 4.26, "LDA": 4.31}, {"member": "Zr", "r²SCAN+rVV10": 4.14, "r²SCAN": 4.02, "PBEsol": 4.71, "LDA": 4.73}, {"member": "Hf", "r²SCAN+rVV10": 4.11, "r²SCAN": 3.98, "PBEsol": 4.65, "LDA": 4.65}, {"member": "Si", "r²SCAN+rVV10": 2.72, "r²SCAN": 2.62, "PBEsol": 3.09, "LDA": 3.11}], "agreement": {"margin": 0.05, "all methods": {"on_each_member's_sign": {"agree": 4, "disagree": 0}, "on_each_pair's_order": {"agree": 5, "disagree": 0, "too_close_to_tell": 1}}, "r²SCAN against r²SCAN+rVV10": {"on_each_member's_sign": {"agree": 4, "disagree": 0}, "on_each_pair's_order": {"agree": 5, "disagree": 0, "too_close_to_tell": 1}, "mean_difference": -0.12, "mean_absolute_difference_as_percent_of_the_mean_size": 3.3, "mean_absolute_difference_in_changes_between_members_as_percent_of_their_mean_size": 2.2}, "PBEsol against r²SCAN+rVV10": {"on_each_member's_sign": {"agree": 4, "disagree": 0}, "on_each_pair's_order": {"agree": 5, "disagree": 0, "too_close_to_tell": 1}, "mean_difference": 0.5, "mean_absolute_difference_as_percent_of_the_mean_size": 13.6, "mean_absolute_difference_in_changes_between_members_as_percent_of_their_mean_size": 13.4}, "LDA against r²SCAN+rVV10": {"on_each_member's_sign": {"agree": 4, "disagree": 0}, "on_each_pair's_order": {"agree": 5, "disagree": 0, "too_close_to_tell": 1}, "mean_difference": 0.522, "mean_absolute_difference_as_percent_of_the_mean_size": 14.2, "mean_absolute_difference_in_changes_between_members_as_percent_of_their_mean_size": 13.6}}}, {"quantity": "the wurtzite phase's thickness coupling kt², in %", "methods_and_checks": ["DFT, for one domain at 0 K, from structures that the learned potential PET-MAD proposed. Each functional has its own relaxations. Against measurements, the coupling of stress-free cells in r²SCAN+rVV10 had errors of −4 to +94% (7 values) in AlN and its alloys."], "members": [{"member": "Ti", "r²SCAN+rVV10": 5.4, "r²SCAN": 5.0, "PBEsol": 6.0, "LDA": 6.5}, {"member": "Zr", "r²SCAN+rVV10": 6.2, "r²SCAN": 5.8, "PBEsol": 6.8, "LDA": 7.3}, {"member": "Hf", "r²SCAN+rVV10": 6.3, "r²SCAN": 5.9, "PBEsol": 6.9, "LDA": 7.4}, {"member": "Si", "r²SCAN+rVV10": 3.7, "r²SCAN": 3.5, "PBEsol": 4.2, "LDA": 4.5}], "agreement": {"margin": 0.15, "all methods": {"on_each_member's_sign": {"agree": 4, "disagree": 0}, "on_each_pair's_order": {"agree": 5, "disagree": 0, "too_close_to_tell": 1}}, "r²SCAN against r²SCAN+rVV10": {"on_each_member's_sign": {"agree": 4, "disagree": 0}, "on_each_pair's_order": {"agree": 5, "disagree": 0, "too_close_to_tell": 1}, "mean_difference": -0.35, "mean_absolute_difference_as_percent_of_the_mean_size": 6.5, "mean_absolute_difference_in_changes_between_members_as_percent_of_their_mean_size": 7.0}, "PBEsol against r²SCAN+rVV10": {"on_each_member's_sign": {"agree": 4, "disagree": 0}, "on_each_pair's_order": {"agree": 5, "disagree": 0, "too_close_to_tell": 1}, "mean_difference": 0.575, "mean_absolute_difference_as_percent_of_the_mean_size": 10.6, "mean_absolute_difference_in_changes_between_members_as_percent_of_their_mean_size": 3.5}, "LDA against r²SCAN+rVV10": {"on_each_member's_sign": {"agree": 4, "disagree": 0}, "on_each_pair's_order": {"agree": 5, "disagree": 0, "too_close_to_tell": 1}, "mean_difference": 1.02, "mean_absolute_difference_as_percent_of_the_mean_size": 19.0, "mean_absolute_difference_in_changes_between_members_as_percent_of_their_mean_size": 10.5}}}, {"quantity": "the wurtzite phase's C33, in GPa", "methods_and_checks": ["DFT, for one domain at 0 K, from structures that the learned potential PET-MAD proposed. Each functional has its own relaxations. Against measurements, the stiffness of stress-free cells in r²SCAN+rVV10 had errors of −16 to +14% (19 values) in AlN and its alloys."], "members": [{"member": "Ti", "r²SCAN+rVV10": 370.0, "r²SCAN": 369.0, "PBEsol": 341.0, "LDA": 356.0}, {"member": "Zr", "r²SCAN+rVV10": 358.0, "r²SCAN": 357.0, "PBEsol": 330.0, "LDA": 345.0}, {"member": "Hf", "r²SCAN+rVV10": 360.0, "r²SCAN": 359.0, "PBEsol": 332.0, "LDA": 348.0}, {"member": "Si", "r²SCAN+rVV10": 420.0, "r²SCAN": 418.0, "PBEsol": 389.0, "LDA": 408.0}], "agreement": {"margin": 1.5, "all methods": {"on_each_member's_sign": {"agree": 4, "disagree": 0}, "on_each_pair's_order": {"agree": 6, "disagree": 0}}, "r²SCAN against r²SCAN+rVV10": {"on_each_member's_sign": {"agree": 4, "disagree": 0}, "on_each_pair's_order": {"agree": 6, "disagree": 0}, "mean_difference": -1.25, "mean_absolute_difference_as_percent_of_the_mean_size": 0.3, "mean_absolute_difference_in_changes_between_members_as_percent_of_their_mean_size": 1.5}, "PBEsol against r²SCAN+rVV10": {"on_each_member's_sign": {"agree": 4, "disagree": 0}, "on_each_pair's_order": {"agree": 6, "disagree": 0}, "mean_difference": -29.0, "mean_absolute_difference_as_percent_of_the_mean_size": 7.7, "mean_absolute_difference_in_changes_between_members_as_percent_of_their_mean_size": 5.1}, "LDA against r²SCAN+rVV10": {"on_each_member's_sign": {"agree": 4, "disagree": 0}, "on_each_pair's_order": {"agree": 6, "disagree": 0}, "mean_difference": -12.8, "mean_absolute_difference_as_percent_of_the_mean_size": 3.4, "mean_absolute_difference_in_changes_between_members_as_percent_of_their_mean_size": 3.6}}}]}